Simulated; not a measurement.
{"formula": "C6H10N3O11P2Tb", "space_group": "C2/c", "property": "relaxed structure and formation energy", "method": {"name": "r²SCAN+rVV10", "program": "our DFT code", "known_error": "On molecular and organic crystals with hydrogen in our tests, none with a Hubbard U, it put 14 formation energies 0.1 eV per atom below their measured enthalpies, and made volumes 5% too small, on average. Its competing phases and elements may have used any of our builds. Put on one zero, their energies agreed within 0.13 meV per atom in nine of ten, but about one magnetic run in fifty ended in another state."}, "notes": ["The hull is built from a list of measured and predicted phases of these elements, in the same method. Most of those were relaxed by a learned potential and then loosely by DFT, which in a few left the potential's cell as it was.", "The formation energy leaves out zero-point energy, which matters with so much hydrogen.", "An organic compound can lie far above the hull and still keep, since its bonds change only over high barriers.", "The groups are judged by their atoms' distances, and leave out bonds to metals.", "A label such as C1 counts that element's sites, in the structure's order.", "Our list of phases has no other structure of this formula, so none was compared.", "Tb is calculated as trivalent, with its 4f electrons held in the core, so their moment and levels are left out. Its PAW file is pslibrary's, regenerated with an added f projector that was set by agreement with VASP.", "Holding 4f in the core leaves false steps in formation energy from one lanthanide to the next. In our tests against measurement, and relative to La₂O₃, the sesquioxides in plain r²SCAN are bound too weakly by 0.4 eV for each Pr, 0.25 for Nd and 0.1 for Sm, and too strongly by up to 0.1 for Tb to Er and 0.2 for Tm. Gd's and Lu's, with 4f in the valence, are 0.15 and 0.2 too weak on that scale. The steps are smaller in alloys. The energy above the hull mostly cancels these steps. A frozen 4f shell overstates the lanthanides' contraction. In our r²SCAN tests against measured cells, insulators' volumes were typically 2% too large with Pr or Nd and 1 to 2% too small with Dy to Tm, against 0.5% too large with Y, La or Lu. Tb's filled 4f level can really lie above the anions' bands, and narrow the gap greatly. Tb₂O₃'s measured optical gap is 3.8 eV (quoted by Gillen et al., arXiv:1208.0503), while in our test HSE06 gave 5.1 with Tb's 4f shell frozen.", "The gap in r²SCAN+rVV10 is usually too narrow, unless a real 4f level lies inside it."], "values": {"formation_energy_eV_per_atom": -1.056, "energy_above_hull_meV_per_atom": 304, "band_gap_eV": 3.76, "gap_is_direct": false, "least_direct_gap_eV": 3.78, "density_g_per_cm3": 2.55, "volume_Å3_per_atom": 10.28, "magnetic_order_without_4f_moments": "none", "covalent_groups_of_non_metals_per_formula_unit": {"C6H10N2O8P2": 1, "NO3": 1}, "dimensions_of_bonding": 3, "is_polar": false, "nearest_neighbours_Å": {"O–H": 0.98, "C–H": 1.09, "O–N": 1.23, "C–O": 1.24, "C–N": 1.33, "P–O": 1.5, "Tb–O": 2.26}, "neighbours": {"Tb": "8 O (6 at 2.26 to 2.31 and 2 at 2.60 Å)", "C1": "2 H at 1.10 Å (108° apart), 1 N at 1.45 Å and 1 C at 1.49 Å (N–C–C 116°)", "C2": "2 H at 1.09 Å (108° apart), 1 N at 1.46 Å and 1 P at 1.82 Å (N–C–P 112°)", "C3": "1 O at 1.24 Å, 1 N at 1.33 Å (O–C–N 122°) and 1 C at 1.49 Å", "P": "3 O (2 at 1.50 and 1 at 1.59 Å) and 1 C at 1.82 Å", "O1": "1 N at 1.23 Å", "O2": "1 N at 1.27 Å and 1 Tb at 2.60 Å", "O3 and O5": "1 P at 1.50 Å and 1 Tb at 2.26 to 2.30 Å", "O4": "1 C at 1.24 Å and 1 Tb at 2.31 Å", "O6": "1 H at 0.98 Å and 1 P at 1.59 Å", "N1": "3 O (1 at 1.23 and 2 at 1.27 Å)", "N2": "3 C (1 at 1.33, 1 at 1.45 and 1 at 1.46 Å)", "H1, H2, H3 and H5": "1 C at 1.09 to 1.10 Å", "H4": "1 O at 0.98 Å, facing 1 O at 1.80 Å (O–H···O 162°)"}, "lowest_mixture_of_other_formulas": [{"formula": "NH4H2PO4", "space_group": "Fdd2", "share_of_atoms": 0.364, "formation_energy_eV_per_atom": -1.296, "structure_is_from": "the Materials Project"}, {"formula": "TbPO4", "space_group": "I4_1/amd", "share_of_atoms": 0.182, "formation_energy_eV_per_atom": -3.37, "structure_is_from": "the Materials Project"}, {"formula": "C3H3O3N3", "space_group": "C2/c", "share_of_atoms": 0.182, "formation_energy_eV_per_atom": -0.711, "structure_is_from": "the Materials Project"}, {"formula": "NH4HCO3", "space_group": "Pccn", "share_of_atoms": 0.151, "formation_energy_eV_per_atom": -0.965, "structure_is_from": "the Materials Project"}, {"formula": "C", "share_of_atoms": 0.121}], "energy_above_that_mixture_meV_per_atom": 304}, "measured": ["Measured at 103 K: a = 13.634 Å, b = 10.733 Å, c = 9.916 Å and β = 107.27° (Inorganic Chemistry, 2013; COD 4335003). The relaxed volume is 2.1% smaller. In the measured cell, the relaxed fractional coordinates put every atom but H within 0.06 Å of its measured place, and every H within 0.24 Å. A measured place of H is often rough, above all where it was found with X-rays, which hardly see H and put it too near the atom that it is bonded to.", "Measured: volume 10.50 Å³/atom (103 K, diffraction)."], "structure": {"cell": {"a": 13.523, "b": 10.637, "c": 9.899, "beta": 107.71}, "sites": [["Tb", "4e", 0, 0.1369, 0.25], ["C", "8f", 0.141, 0.2368, 0.9259], ["C", "8f", 0.1776, 0.2549, 0.6963], ["C", "8f", 0.1821, 0.2361, 0.0841], ["P", "8f", 0.1529, 0.0985, 0.6188], ["O", "4e", 0, 0.5364, 0.25], ["O", "8f", 0.063, 0.3589, 0.3481], ["O", "8f", 0.0768, 0.0323, 0.677], ["O", "8f", 0.1178, 0.2233, 0.15], ["O", "8f", 0.1252, 0.1134, 0.4605], ["O", "8f", 0.2392, 0.4729, 0.3227], ["N", "4e", 0, 0.4209, 0.25], ["N", "8f", 0.2172, 0.2501, 0.8507], ["H", "8f", 0.086, 0.3151, 0.8965], ["H", "8f", 0.0969, 0.1496, 0.8936], ["H", "8f", 0.106, 0.31, 0.6655], ["H", "8f", 0.1833, 0.4345, 0.3528], ["H", "8f", 0.2341, 0.3029, 0.656]], "relaxed_in": "r²SCAN+rVV10", "before_relaxation": {"source": "a measured one from the Crystallography Open Database", "space_group": "C2/c", "cell": {"a": 13.634, "b": 10.733, "c": 9.916, "beta": 107.27}, "sites": [["Tb", "4e", 0, 0.1357, 0.25], ["C", "8f", 0.1417, 0.2356, 0.927], ["C", "8f", 0.1771, 0.2528, 0.6965], ["C", "8f", 0.1836, 0.2359, 0.0859], ["P", "8f", 0.152, 0.099, 0.6192], ["O", "4e", 0, 0.5358, 0.25], ["O", "8f", 0.0611, 0.3591, 0.3485], ["O", "8f", 0.0783, 0.0331, 0.6797], ["O", "8f", 0.1201, 0.222, 0.1529], ["O", "8f", 0.1215, 0.1153, 0.4617], ["O", "8f", 0.2417, 0.4719, 0.3281], ["N", "4e", 0, 0.421, 0.25], ["N", "8f", 0.2174, 0.2489, 0.8514], ["H", "8f", 0.0913, 0.3043, 0.8982], ["H", "8f", 0.1041, 0.1565, 0.8973], ["H", "8f", 0.1127, 0.3018, 0.6691], ["H", "8f", 0.2, 0.4403, 0.3659], ["H", "8f", 0.2274, 0.2957, 0.6582]]}}, "notes_on_the_results": {"notes": ["DFT reaches this structure both by itself and after a learned potential has taken the relaxation's first steps. No distortion of lower symmetry was looked for, except any that an order of spins or orbitals brings, so the crystal may be unstable against one.", "Through its 8 O, Tb shares an edge with 1 N, and corners with 4 P. Through its 3 O, P shares corners with 2 Tb. Through its 3 O, N1 shares an edge with 1 Tb. That count leaves out C.", "The formation energy is relative to hcp Tb (taken without spin, though weak 5d moments would lower that metal by about 20 meV per atom in r²SCAN with 4f frozen), graphite, black P (measured enthalpies usually start from red P or else from white P, which lies higher), O₂ molecules, N₂ molecules and H₂ molecules.", "No moments survive from a start with parallel spins.", "The band gap is indirect, from Γ to the zone-boundary point k = (1, 0, 0). The least direct gap lies at the zone-boundary point k = (1, 0, 0). Here k is in the reciprocal axes of the conventional cell."]}, "run_times": {"relaxation_and_ground_state": ["The learned potential PET-OMat, first guess at the structure, which DFT may not use (66 atoms): 17 s on 4 vCPUs (AMD EPYC).", "Our DFT code, r²SCAN+rVV10 single point, 3 runs (66 atoms): from 16 s (18 k-points, spin-polarised) to 18 s (60 k-points) on 16 vCPUs (AMD EPYC), summing to 51 s.", "Our DFT code, r²SCAN+rVV10 relaxation, 2 runs (66 atoms, 10 steps): 24 s (9 k-points) and 33 s (18 k-points) on 16 vCPUs (AMD EPYC).", "Our DFT code, r²SCAN+rVV10 single point with band energies, 3 runs (66 atoms, 18 k-points): from 10 s (bands at 10 k-points) to 26 s (bands at 53 k-points) on 16 vCPUs (AMD EPYC), summing to 58 s.", "Together these used 45 vCPU-minutes."]}}